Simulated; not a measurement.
{"material": "amorphous Si₆₁Al₂₅B₁₄ oxide", "family": "silicate glasses and oxynitrides", "design": {"base": "Si", "second": "Al", "second_percent": 25, "third": "B", "third_percent": 14, "fourth": null, "fourth_percent": 0, "nitrogen": 0}, "nominal_atomic_percent": {"Al": 8.91, "B": 4.99, "O": 64.35, "Si": 21.75}, "method": "The learned potential PET-MAD-S 1.6 cooled 6 melts of about 101 atoms (starting temperature 4300 to 4500 K) at 120 K/ps, with its pressure corrected to DFT's, to 45% of their starting temperature, and then to 300 K in a few ps. r²SCAN+rVV10 then relaxed each glass's atoms and volume at 0 K. Springs kept the hot anions from pairing. So fast a quench leaves more disorder than a real glass has, and the composition may really crystallise or unmix. VASP then calculated the cells in r²SCAN+rVV10 at one k-point, without spin. A cell counts as relaxed if no force is over 0.15 eV/Å. A learned potential proposes how the ions follow a strain or a field, and directions in which it slides are pinned. That can leave one cell's modulus a fifth too high. The moduli are Voigt's averages, an upper bound. Neighbours are counted within 1.32 times the cation's usual distance to its three nearest anions, and their means are over the cations. The mean bond length averages each kind of bond's median. The formation energy is from the elements' crystals and molecules, whose runs had their own cutoff and k-meshes, with no correction. The electrons' responses are plain r²SCAN's. The spectrum is of independent electrons on a finer mesh, with the empty bands raised by HSE06's shift. Tauc's line is fitted where α is 30,000 to 200,000 per cm, and no gap is given where it ends well below the cells' lowest transitions. The index is at 633 nm, from ε∞ in a finite field, with that spectrum's dispersion.", "check_against_measurements": {"summary": "Against measurements on dense films and bulk glasses of oxides and oxynitrides, this method's mean error, and its root-mean-square error in a change, were: density 1% low and 5% (45 cases); Young's modulus 18% low and 21% (29 cases); index 1% high and 3% (34 cases); dielectric constant κ 3% low and 37% (76 cases); Tauc gap 13% low and 23% (31 cases, and 1 with no value). Over amorphous materials of all sorts, they were 1% high and 2% for 50 bond lengths, and 1% high and 13% for 53 coordination numbers. No formation energy or thermal conductivity was compared.", "properties": {"density": {"bar": "met", "least_change_taken_as_resolved": "12%"}, "Young's modulus": {"bar": "missed, with an error in a change of 21% (23% among films), against a bar of 11% and 64% for predicting no change", "least_change_taken_as_resolved": "26%"}, "refractive index": {"bar": "missed, with an error in a change of 4.1% among films, against a bar of 3.5% and 19% for predicting no change", "least_change_taken_as_resolved": "7%"}, "dielectric constant κ": {"bar": "missed, with an error in a change of 37% (45% among films), against a bar of 15% and 90% for predicting no change", "least_change_taken_as_resolved": "57%"}, "Tauc gap": {"bar": "missed, with an error in a change of 23%, against a bar of 9% and 39% for predicting no change", "least_change_taken_as_resolved": "26%"}, "mean bond length": {"bar": "missed, with an error in a change of 2.7% among films, against a bar of 2% and 22% for predicting no change", "least_change_taken_as_resolved": "4%"}, "mean coordination number": {"bar": "missed, with an error in a change of 13% (15% among films), against a bar of 10% and 69% for predicting no change", "least_change_taken_as_resolved": "17%"}}}, "density_g_per_cm3": {"mean": 2.263, "standard_error": 0.066, "cells": 6}, "youngs_modulus_gpa": {"mean": 70.917, "standard_error": 3.665, "cells": 6}, "refractive_index": {"mean": 1.496, "standard_error": 0.021, "cells": 4}, "static_dielectric_constant": {"mean": 4.418, "standard_error": 0.245, "cells": 4}, "tauc_gap_ev": {"mean": 6.841, "standard_error": 0.208, "cells": 4}, "mean_coordination": {"mean": 3.907, "standard_error": 0.012, "cells": 6}, "mean_bond_length_angstrom": {"mean": 1.631, "standard_error": 0.002, "cells": 6}, "formation_energy_ev_per_atom": {"mean": -2.932, "standard_error": 0.009, "cells": 6}, "reuss_lower_bound_on_youngs_modulus_gpa": 60.908, "neighbours": {"Al": {"O": {"number": 4.148, "median_distance_angstrom": 1.766}}, "B": {"O": {"number": 3.033, "median_distance_angstrom": 1.371}}, "O": {"Al": {"number": 0.574, "median_distance_angstrom": 1.766}, "B": {"number": 0.233, "median_distance_angstrom": 1.371}, "Si": {"number": 1.356, "median_distance_angstrom": 1.619}}, "Si": {"O": {"number": 4.008, "median_distance_angstrom": 1.619}}}, "spectrum": {"note": "Near and below the gap it includes the defect states that so fast a quench leaves.", "photon_energy_ev": [5.8, 6.3, 6.8, 7.3, 7.8, 8.3, 8.8, 9.3, 9.8], "epsilon_2": [0.0, 0.002, 0.017, 0.056, 0.138, 0.276, 0.432, 0.672, 0.929]}, "notes_on_the_results": {"remarks": ["HSE06's highest filled and lowest empty levels at Γ, which may be a defect's, lie 5.98, 6.57, 6.33, 6.33 eV apart in the cells. It puts the six levels on each side of the gap 1.13 eV further apart, on average, than r²SCAN does.", "Tauc's line is fitted to the cells' mean r²SCAN spectrum of independent electrons, raised by that much, where α is 30,000 to 200,000 cm⁻¹. α first reaches 10,000 cm⁻¹ at 7.20 eV and 100,000 cm⁻¹ at 8.75 eV.", "The cells' own indices are 1.531, 1.507, 1.510, 1.432, and those cells' mean density is 2.299 g/cm³."]}, "run_times": ["melt and quench on the learned potential PET-MAD-S 1.6 (with VASP's single points, to correct its pressure), 6 runs (101 atoms): 3,156 to 5,636 s each on 4 vCPUs (AMD EPYC, Intel Xeon).", "r²SCAN+rVV10 relaxation in VASP, 6 runs (101 atoms): 254 to 665 s each on 16 vCPUs (AMD EPYC).", "r²SCAN response to a field in VASP, 4 runs (101 atoms): 656 to 2,506 s each on 16 vCPUs (AMD EPYC, Intel Xeon).", "r²SCAN+rVV10 force constants in VASP, 4 runs (101 atoms): 476 to 763 s each on 16 vCPUs (AMD EPYC).", "r²SCAN+rVV10 elastic constants in VASP, 6 runs (101 atoms): 714 to 1,279 s each on 16 vCPUs (AMD EPYC, Intel Xeon).", "HSE06 levels in VASP, 4 runs (101 atoms): 89 to 156 s each on 16 vCPUs (AMD EPYC, Intel Xeon).", "r²SCAN optical spectrum in VASP, 4 runs (101 atoms): 454 to 1,064 s each on 16 vCPUs (AMD EPYC).", "r²SCAN response to a field in VASP (again, by damped steps, as the Born charges had missed their sum rule) (101 atoms): 2,555 s on 16 vCPUs (AMD EPYC)."]}